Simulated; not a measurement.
{"formula": "Mo2B", "space_group": "I4/mcm", "property": "Raman spectrum", "method": {"name": "harmonic modes at Γ, from force constants by perturbation theory in r²SCAN", "program": "The DFT code, with our own scripts for the modes and their symmetries", "known_error": "In our tests on 8 metals, half of 23 measured Raman lines were met within 2.1%, but three were 13 to 15% off; none of those crystals had an imaginary mode at Γ."}, "notes": ["Only a few kinds of bond are examined in naming a mode's motion, so it may also stretch others.", "The lines' areas aren't calculated.", "The k-points can move a metal's low modes far: in our tests a denser mesh raised one by half in one metal, and made a large imaginary one real in another."], "caution": "Some of these results are doubtful; see the notes after them.", "structure": {"cell": {"a": 5.539, "c": 4.749}, "sites": [["Mo", "8h", 0.1695, 0.6695, 0], ["B", "4a", 0, 0, 0.25]], "relaxed_in": "r²SCAN", "starting_structure": "a measured one from the Crystallography Open Database"}, "values": {"lines_allowed_by_symmetry": 5, "strongest_line_cm-1": null, "strongest_line_percent_of_area": null, "strongest_line_efficiency_1e-9_per_cm_per_sr": null, "total_efficiency_1e-9_per_cm_per_sr": null, "lines": [{"frequency_cm-1": 222, "symmetry": "Eg", "kinetic_energy_and_motion": "Mo 96%"}, {"frequency_cm-1": 236, "symmetry": "A1g", "kinetic_energy_and_motion": "Mo 100%"}, {"frequency_cm-1": 248, "symmetry": "B1g", "kinetic_energy_and_motion": "Mo 100%"}, {"frequency_cm-1": 250, "symmetry": "B2g", "kinetic_energy_and_motion": "Mo 100%"}, {"frequency_cm-1": 555, "symmetry": "Eg", "kinetic_energy_and_motion": "B 96%; stretches Mo–B"}], "optical_modes_by_where_symmetry_allows_them": {"Raman": "A1g + B1g + B2g + 2Eg", "infrared": "A2u + 2Eu", "neither Raman nor infrared": "2A2g + B1u"}}, "ground_state": {"method": "r²SCAN", "program": "dft", "energy_above_hull_meV_per_atom": 24, "magnetic_order": "none"}, "notes_on_the_results": {"notes": ["In r²SCAN the crystal has no gap, so any laser would be in resonance.", "An imaginary frequency means that in r²SCAN the crystal would distort along that vibration. Moving the atoms along the vibration at 149i cm⁻¹ would lower the space group to I4/m.", "An imaginary mode, A2g at 149i cm⁻¹, isn't Raman-active, and so isn't among the lines.", "Its harmonic spectrum, by frozen waves, has a mode of 140i cm⁻¹ at Γ, so the crystal may distort at 0 K, and all of this is for the undistorted structure.", "The remaining notes are on the crystal's structure and ground state.", "Learned potentials relaxed some other structures of this formula and put them higher, and DFT didn't calculate them, so one may still be lower."]}, "run_times": {"this_property": ["r²SCAN DFPT Γ-point phonons with their ground state (6 atoms, 11×11×11 k-mesh): 2.0 min on 16 vCPUs (AMD EPYC)."]}}